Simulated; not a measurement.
{"formula": "TiVO4", "space_group": "Pmn2_1", "property": "magnetic ground state among collinear orders", "method": {"name": "r²SCAN+U (U = 1.4 eV on Ti and 1 eV on V)", "program": "dft", "known_error": "On oxides and halides with a U in our tests, it told rightly whether a magnet has a net moment or is an antiferromagnet in 158 of 184, missed measured ordered moments by 0.3 μB on average, and gave an order to 10 of 11 that really have none. Its competing phases and elements may have used one too. Put on one zero, their energies agreed within 0.13 meV per atom in nine of ten, but about one magnetic run in fifty ended in another state."}, "notes": ["The moments are spins alone, and a site's is that within a sphere whose radius is about 0.4 of its atom's shortest bond.", "A label such as O1 counts that element's sites, in the structure's order.", "A U can give moments to a compound with one d electron that really has none, as it does the metal SrVO₃, and VO₂, whose ions really pair."], "caution": "Some of these results are doubtful; see the notes after them.", "values": {"magnetic_order": "ferromagnetic", "kind_of_order_is_decided_in_this_method": false, "net_moment_μB_per_formula_unit": 1.0, "magnetisation_T": 0.17, "site_moments_μB": {"V": 0.75, "O1": -0.07}, "list_of_orders": [{"order": "parallel spins", "energy_meV_per_magnetic_atom": 0}, {"order": "spins opposed in none of the V–V pairs at 3.69 Å, none at 3.83 Å and half at 5.37 Å", "energy_meV_per_magnetic_atom": 0.8}, {"order": "spins opposed in none of the V–V pairs at 3.69 Å, none at 3.83 Å and all at 5.37 Å", "energy_meV_per_magnetic_atom": 1.6}, {"order": "spins opposed in half of the V–V pairs at 3.69 Å, none at 3.83 Å and 1/4 at 5.37 Å", "energy_meV_per_magnetic_atom": 3.7}, {"order": "spins opposed in all of the V–V pairs at 3.69 Å, all at 3.83 Å and half at 5.37 Å", "energy_meV_per_magnetic_atom": 8.2}]}, "structure": {"cell": {"a": 3.829, "b": 3.695, "c": 9.579}, "sites": [["Ti", "2a", 0, 0.2391, 0], ["V", "2a", 0, 0.7019, 0.263], ["O", "2a", 0, 0.2452, 0.2231], ["O", "2a", 0, 0.2488, 0.8012], ["O", "2a", 0, 0.7435, 0.0525], ["O", "2a", 0, 0.7502, 0.4612]], "relaxed_in": "r²SCAN+U (U = 1.4 eV on Ti and 1 eV on V)", "starting_structure": "a calculated one from the Alexandria database"}, "ground_state": {"method": "r²SCAN+U", "program": "dft", "energy_above_hull_meV_per_atom": 25}, "notes_on_the_results": {"notes": ["By their coarse meshes of k-points, the list's energies can be several meV off.", "Another structure of this formula, one from Alexandria in space group C2/m, lies 23 meV per atom below the crystal.", "The magnetic order is undecided, since the lowest states are too close to rank with confidence. One of them has opposed spins and no net moment, and the values are for another. The pairs that O bridges at over 140° are V–O–V at 3.69 Å (156°) and 3.83 Å (156°).", "This is the lowest state found from ten collinear starts. The list's distances and energies, per V, are from rougher runs with fewer k-points, on the structure relaxed from parallel spins. With the full k-points, and relaxed only where that promised a gain, the best other state lies 0.8 meV per V higher. The gap depends on the order: in r²SCAN+U and on the same k-points, another state, with opposed spins and no net moment, has a gap that is 0.06 eV wider. In the rougher runs, an opposed order at +3.7 meV per V has a gap in r²SCAN+U that is 0.14 eV wider than parallel spins'. The list leaves out further states, from +5.3 up.", "The electrons with a U may settle in several states, and this is the lowest that a search found in this cell."]}}